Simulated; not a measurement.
{"property": "capture of carriers at a defect's level", "host": "silicon", "formula": "Si", "space_group": "Fd-3m", "defect": "Sb on a site of Si next to Te on a site of Si", "symbol": "Sb_Si–Te_Si", "level": "(+3/+2)", "series": ["Capture at the levels of Sb_Si–Te_Si in silicon", "Capture at the (+3/+2) level of Sb_Si in silicon, alone and with a neighbouring defect", "Capture at the (+3/+2) level of Te_Si in silicon, alone and with a neighbouring defect"], "method": "Every value is calculated by DFT, and not measured, in our plane-wave PAW DFT code. Each is under its method's name: the screened hybrid HSE06; DD-r²SCAN, which is r²SCAN with a share of 1/ε∞ = 0.089 of unscreened exact exchange; the middle-range hybrid HISS; or plain r²SCAN, whose gap is too narrow. The cell has 216 sites, on r²SCAN's lattice, with a shifted 2×2×2 k-mesh and smooth cutoffs centred on 300 eV (HSE06, DD-r²SCAN, HISS and r²SCAN). Each charge's start came from a search of many sites, shapes and spins in r²SCAN and HSE06, on an earlier build. HSE06 relaxed those starts. To find two states that a downhill path joins, one charge's structure is then given the other charge and relaxed. Each method relaxed both states at those spins, and followed each along the line through the minima, with closed shells kept unpolarised. Lower electronic states were searched for at both minima's structures, and not at the other points. The points take a looser SCF tolerance than the default, which moved a test's energy by under 0.2 meV. Where the carrier leaves its orbital on the defect, the difference of the two curves is extended as a straight line. Levels have Kumagai and Oba's correction (Phys. Rev. B 89, 195205), and count from that method's own band edges. Cross-sections follow Alkauskas, Yan and Van de Walle (Phys. Rev. B 90, 075202), on each method's anharmonic curves. All take HSE06's electron–phonon coupling with the bands within 26 meV of the edge, uncorrected for the cell's charge, and a point charge's Sommerfeld factor at HSE06's harmonic mean mass. That analysis is by our own code. There is no spin–orbit coupling, dispersion term, vibrational entropy or narrowing of the gap by vibrations.", "lab_check": {"result": "This kind missed most of the marks that were set before it was compared with measurements. Only its levels passed. The figures are HSE06's, mostly for Si, Ge and GaN, and no gate oxide or silicon nitride was checked.", "levels": "Passed in HSE06 and DD-r²SCAN, and missed in the other two. 55 of 57 were found, and missed by 0.13 eV on average (10% of the gap), and by up to 0.67. DD-r²SCAN's missed by 0.13, HISS's by 0.18 and r²SCAN's by 0.28. Differences within a host missed by 0.14 eV, which is 90% of their mean size, though those over 0.2 eV had the right sign in 93% of pairs. The only three in oxides (Ga₂O₃ and ZnO) were all about 0.4 eV too shallow (34 to 71% of their depth). HSE06's gaps of GaN and AlN are 8% too narrow, and the other hybrids' 5 to 16% too wide. Oxides' gaps may be further off.", "relaxation_energies": "Missed. 20 were too large by 0.17 eV on average (53% of the measured mean), as an offset and not a factor, and the other hybrids' were larger still. In GaN about 0.07 eV of that comes from how the measured ones are defined. Changes within a host were good to 28%, and those over 0.1 eV had the right sign in 96% of pairs. Ten phonon energies were 37% too low, largely as they leave out the ions beyond the cell.", "light": "Missed. All 16 energies were too low, by 0.45 eV on average (17%; DD-r²SCAN's missed by 12% and HISS's by 11%) and by up to 1.3 in ZnO, though changes over 0.2 eV within a host all had the right sign. Ten widths in GaN were within 11% on average, but their order was unreliable.", "cross_sections": "Missed badly. 30 of 44 got a value. The 16 that release under three times their relaxation energy were off by a median factor of 10, and by up to 10⁵. The other 14 were off by a median factor of about 6,000, and by up to 10¹⁰ or more, nearly all too low, as were all 7 at attractive centres.", "barriers": "Missed. The cross-sections' own had a value for only 11, which missed by 0.02 eV on average, or as much as their size. Of the 16 classical barriers on the curves, 8 were under 0.1 eV, and the rest were 0.12 to 2.3 eV. So a high barrier or a small cross-section here doesn't show that the real capture is slow."}, "known_error": "A random sample, of 69 levels of 25 defects, was repeated in HSE06 in a cell about twice as large, at one k-point. In gaps over 2 eV the levels moved by 0.3% of the gap on average, the relaxation energies by 1.5% of their mean and the barriers by 5% of theirs. In narrower gaps those were 1.3%, 7% and 27%, the last mostly in a few cases. Cross-sections typically moved under twofold, but at worst by over 10⁵ (in Ge). By the later, fuller set of those repeats, about one in nine distances between the minima, and one in seven Huang–Rhys factors, moved by 10% or more. Searching 26 crossings in all coordinates changed their barriers by about 20% of their mean, and lowered 5 by over 0.1 eV. In a small cell, VASP's HSE06 repeated 172 sums of the two relaxation energies to 0.3% of their mean in the wider gaps, and to 0.5% in the narrower. In one more it ended in another electronic state, and was 55% higher. A barrier that rests on an extended curve is rough. Searching 61 defects again, with three times the random moves, found a lower state at 7 of their 183 stable charges (4%).", "definitions": "Q is the mass-weighted distance along the straight line from the higher charge's minimum (x = 0) to the lower's (x = 1). A charge's relaxation energy is its energy at the other's structure above its own minimum. Its phonon energy is from the cell's curvature along Q about that minimum, and its Huang–Rhys factor counts the phonons in its relaxation. A barrier on the curves is the least classical energy at which the two states meet, with the carrier at its band's edge. Tunnelling or a crossing off the line can make a real activation energy far lower, and a repulsive centre's field adds to it. Marcus's is (released − λ)²/4λ, for the mean relaxation energy λ, where the two are within twofold. A capture is inverted if it releases more than the final charge's relaxation energy. Light's energies are vertical ones, between the level and that band's edge. They're given where they lie in the gap and both charges keep the carrier on the defect, and don't show that it glows. A width is at half height, for a Gaussian. It takes one vibration along the line for all those in the cell, and so is narrower than they would give wherever soft and stiff ones both take part. A cross-section is for direct capture by many phonons alone, into one final structure, and is the coefficient over √(3kT/m), with the density-of-states mass. It leaves out capture through excited or hydrogen-like states, other vibrations, Auger capture and light, so a real one can be far larger. The carrier is taken to be in its band, though many oxides trap holes by themselves. A host's atom between the sites, with an empty site beside it, has sometimes just swung aside by about 1 Å, with its bonds whole. A small v is a vacancy.", "notes_with_values_in_HSE06_unless_they_name_another_method": ["Some of these results are doubtful; see the notes after them."], "band_gap_eV": {"HSE06": 1.14, "DD-r²SCAN": 1.15, "HISS": 1.42, "r²SCAN": 0.77}, "level_above_valence_band_eV": {"HSE06": 0.07, "DD-r²SCAN": 0.0, "HISS": 0.23, "r²SCAN": -0.18}, "distance_between_the_minima_u½Å": {"HSE06": 3.25, "DD-r²SCAN": 2.95, "HISS": 2.91, "r²SCAN": 2.91}, "longest_move_of_an_atom_Å": {"HSE06": 0.28, "DD-r²SCAN": 0.25, "HISS": 0.25, "r²SCAN": 0.25}, "states": [{"charge": 3, "net_spin_μB": 0, "structure_in_HSE06": "One Sb lies on a 4-fold site of Si, with 3 Si at 2.55 Å and 1 Te at 2.81 Å. One Te lies on a 4-fold site of Si, with 3 Si at 2.62 Å and 1 Sb at 2.81 Å. Those two atoms are 2.81 Å apart.", "relaxation_energy_eV": {"HSE06": 0.24, "DD-r²SCAN": 0.22, "HISS": 0.27, "r²SCAN": 0.18}, "phonon_energy_meV": {"HSE06": 15, "DD-r²SCAN": 16, "HISS": 18, "r²SCAN": 15}, "Huang_Rhys_factor": {"HSE06": 15.0, "DD-r²SCAN": 13.0, "HISS": 14.0, "r²SCAN": 12.0}}, {"charge": 2, "net_spin_μB": 1, "structure_in_HSE06": "One Sb lies 0.57 Å from a 4-fold site of Si, with 3 Si at 2.51 to 2.52 Å and 1 Te at 3.06 Å. One Te lies on a 4-fold site of Si, with 3 Si at 2.58 Å and 1 Sb at 3.06 Å. Those two atoms are 3.06 Å apart.", "relaxation_energy_eV": {"HSE06": 0.17, "DD-r²SCAN": 0.17, "HISS": 0.22, "r²SCAN": 0.13}, "phonon_energy_meV": {"HSE06": 11, "DD-r²SCAN": 12, "HISS": 14, "r²SCAN": 11}, "Huang_Rhys_factor": {"HSE06": 16.0, "DD-r²SCAN": 14.0, "HISS": 16.0, "r²SCAN": 12.0}}], "electron_capture": {"reaction": "Sb_Si–Te_Si(+3) + e⁻ → Sb_Si–Te_Si(+2)", "centre": "attractive", "energy_released_eV": {"HSE06": 1.07, "DD-r²SCAN": 1.15, "HISS": 1.19, "r²SCAN": 0.96}, "barrier_on_the_curves_eV": {"HSE06": "not found, as too few points count", "DD-r²SCAN": "not found, as too few points count", "HISS": "not found, as too few points count", "r²SCAN": "not found, as too few points count"}, "Marcus's_barrier_eV": {"HSE06": 0.92, "DD-r²SCAN": 1.16, "HISS": 0.9, "r²SCAN": 1.01}, "emitted_light_eV": {"HSE06": 0.9, "DD-r²SCAN": 0.98, "HISS": 0.96}, "its_width_at_0_K_eV": {"HSE06": 0.1, "DD-r²SCAN": 0.1, "HISS": 0.13}, "no_cross_section": "The curves give none."}, "hole_capture": {"reaction": "Sb_Si–Te_Si(+2) + h⁺ → Sb_Si–Te_Si(+3)", "centre": "repulsive", "energy_released_eV": {"HSE06": 0.07, "DD-r²SCAN": 0.0, "HISS": 0.23, "r²SCAN": -0.18}, "barrier_rests_on_an_extended_curve_in": "r²SCAN", "barrier_on_the_curves_eV": {"HSE06": 0.02, "DD-r²SCAN": 0.05, "HISS": 0.0, "r²SCAN": 0.19}, "Marcus's_barrier_eV": {"HSE06": 0.02, "DD-r²SCAN": 0.05, "HISS": 0.0, "r²SCAN": 0.19}, "absorbed_light_that_frees_the_carrier_eV": {"HSE06": 0.24, "DD-r²SCAN": 0.17, "HISS": 0.45}, "doubts_on_the_cross_section": "With the coupling at Sb_Si–Te_Si(+2) instead, HSE06 gives 2.1e-19 cm².", "direct_multiphonon_cross_section_at_300_K_cm²": {"HSE06": 2e-20, "DD-r²SCAN": 3.9e-21, "HISS": 8.7e-20}, "its_range_among_the_hybrids_in_decades": 1.3, "in_HSE06": {"coupling_eV_per_u½Å": 0.0008, "coupling_taken_at": "Sb_Si–Te_Si(+3)", "Sommerfeld_factor_at_300_K": 0.0025, "coefficient_at_300_K_cm³_per_s": 3.1e-13, "cross_section_cm²": {"150 K": 2e-21, "450 K": 4.8e-20}, "its_activation_energy_near_300_K_eV": 0.07}}, "agreement_between_methods": {"the_level_lies": {"in the gap's lower half": "HSE06, DD-r²SCAN and HISS", "outside the gap": "r²SCAN"}, "the_electron's_capture_is": {"inverted": "HSE06, DD-r²SCAN, HISS and r²SCAN"}, "the_hole's_capture_is": {"not inverted": "HSE06, DD-r²SCAN, HISS and r²SCAN"}, "range_of_λ_among_the_hybrids_as_percent_of_its_mean": 23}, "atoms_in_HSE06": {"orbital_that_takes_the_carrier": "By Löwdin's projections at x = 0.5 and one k-point, which can make like atoms differ, it has 38% on Sb1 (mostly p) and 17% on Te1 (mostly p), and 7% on the half of the atoms that is furthest from the defect.", "bonds_and_near_distances_that_change_most_Å_from_+3_to_+2": ["Sb1–Te1 2.807 → 3.058", "Si3–Sb1 2.554 → 2.515", "Si1–Sb1 2.554 → 2.515", "Si2–Sb1 2.554 → 2.515", "Si6–Te1 2.617 → 2.582", "Si5–Te1 2.617 → 2.582"], "columns": "atom | place at x = 0, in Å from the defect's middle | move to x = 1, in Å | moments at x = 0 and 1, in μB", "nearest_atoms": ["Sb1 | -0.81 0.81 0.81 | -0.16 0.16 0.16 | 0.00 0.37", "Te1 | 0.81 -0.81 -0.81 | -0.01 0.02 0.02 | 0.00 0.12", "Si1 | 0.88 2.17 2.17 | 0.00 0.01 0.01 | 0.00 0.02", "Si2 | -2.17 -0.88 2.17 | -0.01 0.00 0.01 | 0.00 0.02", "Si3 | -2.17 2.17 -0.88 | -0.01 0.01 0.00 | 0.00 0.02", "Si4 | 2.26 0.82 -2.26 | -0.01 -0.06 0.01 | 0.00 0.02", "Si5 | -0.82 -2.26 -2.26 | 0.06 0.01 0.01 | 0.00 0.02", "Si6 | 2.26 -2.26 0.82 | -0.01 0.01 -0.06 | 0.00 0.02"]}, "curves_in_HSE06": {"columns": "x | Q in u½Å | the cell's energy in eV above its own minimum, of Sb_Si–Te_Si(+3) | of Sb_Si–Te_Si(+2). Brackets mark a point that the curve leaves out, as one charge's electrons are changing their state there or before it, and a dash one that wasn't obtained.", "points": ["-2.18 | -7.09 | 2.661 | –", "-1.73 | -5.61 | 1.452 | –", "-1.24 | -4.03 | 0.652 | (1.007)", "-0.71 | -2.32 | 0.186 | (0.534)", "0.00 | 0.00 | 0.000 | 0.169", "0.25 | 0.81 | 0.018 | 0.092", "0.50 | 1.62 | 0.067 | 0.039", "0.75 | 2.43 | 0.141 | 0.009", "1.00 | 3.25 | 0.236 | 0.000", "1.95 | 6.34 | 0.729 | 0.119", "3.03 | 9.84 | (1.424) | 0.526", "4.11 | 13.34 | – | 1.284", "5.19 | 16.84 | – | 2.487"]}, "host_crystal": {"primitive_cell_Å": ["0.0000 2.7221 -2.7221", "-2.7221 -2.7221 0.0000", "0.0000 2.7221 2.7221"], "supercell_matrix": [[-3, -6, -3], [-3, 0, 3], [-3, 0, -3]], "nearest_image_Å": 16.3, "means_over_directions_in_HSE06": {"optical_permittivity": 11.22, "static_permittivity": 11.2}, "masses_of_one_band_and_valley_in_HSE06": {"electron": {"density_of_states": 0.32, "harmonic_mean": 0.26}, "hole": {"density_of_states": 0.57, "harmonic_mean": 0.22}}}, "notes_on_the_results": {"notes_with_values_in_HSE06_unless_they_name_another_method": ["In the search for starts this pair at +3 and +2 lay above its separated parts at every Fermi level, so there it isn't bound, and would last only while they can't move.", "In r²SCAN the level lies outside the gap, so one of the two charges would give up its carrier to a band."]}, "run_times": ["HSE06 relaxation and search for lower electronic states in our DFT code, 3 runs (216 atoms): 26 to 41 s each on one H100.", "HSE06 in our DFT code: both charges' relaxations, the points of both curves, and the searches for lower electronic states (216 atoms): 261 s on one H100.", "HSE06 relaxation of the perfect supercell, and band edges in the primitive cell, in our DFT code (216 atoms): 23 s on one H200.", "HSE06 electron–phonon couplings with the band edges in our DFT code (216 atoms): 227 s on one H100.", "DD-r²SCAN in our DFT code: both charges' relaxations, the points of both curves, and the searches for lower electronic states (216 atoms): 319 s on one H100.", "DD-r²SCAN relaxation of the perfect supercell, and band edges in the primitive cell, in our DFT code (216 atoms): 19 s on one H200.", "HISS in our DFT code: both charges' relaxations, the points of both curves, and the searches for lower electronic states (216 atoms): 351 s on one H100.", "HISS relaxation of the perfect supercell, and band edges in the primitive cell, in our DFT code (216 atoms): 29 s on one H100.", "r²SCAN in our DFT code: both charges' relaxations, the points of both curves, and the searches for lower electronic states (216 atoms): 2,298 s on 32 vCPUs (AMD EPYC 9755).", "r²SCAN relaxation of the perfect supercell, and band edges in the primitive cell, in our DFT code (216 atoms): 36 s on 32 vCPUs (AMD EPYC)."]}